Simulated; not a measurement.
{"formula": "Cr3Ni12Cu", "space_group": "P4/mmm", "property": "electric field gradients and quadrupole couplings", "method": {"name": "r²SCAN", "program": "our DFT code", "known_error": "In our tests on 74 crystals, none a known magnet or with a U, 83 quadrupole couplings lay typically 10% from the measured ones, but small ones can be far off, and in four salts with nearly degenerate d orbitals Fe's Mössbauer splittings were mostly 1.6 to 3 times too large."}, "notes": ["The gradients are for atoms at rest. Vzz is the tensor's principal value of largest size. A coupling is the size of eQVzz/h, for the isotope's tabulated quadrupole moment Q (Stone, IAEA, INDC(NDS)-0833, 2021). A site's number counts its element's sites in the structure's order.", "The gradients are those of the magnetic state, whose order, uneven filling of the orbitals or slight distortion can give a site a gradient or an asymmetry that the structure's symmetry forbids. Where it makes a site's atoms differ, the largest is given. An NQR line leaves out the hyperfine field of that order, which would split it.", "The remaining notes are on the crystal's structure and ground state.", "r²SCAN puts the magnetic metals Cr, Fe and Co too low in energy beside many of their compounds, so one that has been made can seem unstable, most of all where that element is among its competing phases.", "r²SCAN can give a metal moments that are too large, or that the real one lacks, and can choose the wrong order."], "caution": "Some of these results are doubtful; see the notes after them.", "values": {"sites": {"Cr1": {"Vzz_1e21_V_per_m2": 0.14, "asymmetry": 0.0, "isotope": "53Cr", "quadrupole_coupling_size_MHz": 0.501, "highest_NQR_line_MHz": 0.25}, "Cr2": {"Vzz_1e21_V_per_m2": 0.25, "asymmetry": 0.0, "isotope": "53Cr", "quadrupole_coupling_size_MHz": 0.912, "highest_NQR_line_MHz": 0.456}, "Ni1": {"Vzz_1e21_V_per_m2": -2.18, "asymmetry": 0.0, "isotope": "61Ni", "quadrupole_coupling_size_MHz": 8.55, "highest_NQR_line_MHz": 4.27}, "Ni2": {"Vzz_1e21_V_per_m2": 3.39, "asymmetry": 0.0, "isotope": "61Ni", "quadrupole_coupling_size_MHz": 13.3, "highest_NQR_line_MHz": 6.64}, "Ni3": {"Vzz_1e21_V_per_m2": -3.09, "asymmetry": 0.0, "isotope": "61Ni", "quadrupole_coupling_size_MHz": 12.1, "highest_NQR_line_MHz": 6.05}, "Ni4": {"Vzz_1e21_V_per_m2": -2.06, "asymmetry": 0.2, "isotope": "61Ni", "quadrupole_coupling_size_MHz": 8.08, "highest_NQR_line_MHz": 4.07}, "Ni5": {"Vzz_1e21_V_per_m2": 0.83, "asymmetry": 0.85, "isotope": "61Ni", "quadrupole_coupling_size_MHz": 3.26, "highest_NQR_line_MHz": 1.81}, "Cu": {"Vzz_1e21_V_per_m2": 1.05, "asymmetry": 0.0, "Vzz_axis": "along c", "isotope": "63Cu", "quadrupole_coupling_size_MHz": 5.57, "highest_NQR_line_MHz": 2.79}}}, "structure": {"cell": {"a": 3.518, "c": 14.101}, "sites": [["Cr", "1a", 0, 0, 0], ["Cr", "2g", 0, 0, 0.2517], ["Ni", "1c", 0.5, 0.5, 0], ["Ni", "1d", 0.5, 0.5, 0.5], ["Ni", "2h", 0.5, 0.5, 0.2513], ["Ni", "4i", 0, 0.5, 0.1261], ["Ni", "4i", 0, 0.5, 0.3764], ["Cu", "1b", 0, 0, 0.5]], "relaxed_in": "r²SCAN", "starting_structure": "a calculated one from the Alexandria database"}, "ground_state": {"method": "r²SCAN", "program": "our DFT code", "energy_above_hull_meV_per_atom": 31, "magnetic_order": "ferrimagnetic"}, "notes_on_the_results": {"notes": ["By Löwdin's projections, Cu's d orbitals hold 9.75 electrons, and dxy + dx²−y² − (dxz + dyz)/2 − dz² is +0.01, with z along the axis of Vzz. These counts move charge from anions to cations, so they compare only between sites with like neighbours, and to about 0.03 electron. A positive imbalance makes Vzz more positive, but uneven p orbitals, which aren't counted, often outweigh it.", "The gradient at Ni1, Ni2, Ni3, Ni4 and Ni5 is less sure than the known error says. In our repeats of gradients over 0.3 × 10²¹ V/m² that passed our other checks, our DFT code's and VASP's sizes differed by over a quarter at 17 of 48 sites of Ni and 12 of 44 of Ir, against 4% of all others.", "At Cr1, Cr2, Ni1, Ni2, Ni3, Ni4 and Ni5, a coarser mesh of k-points may change the gradient by up to a quarter, or by 0.04 × 10²¹ V/m² where it is small.", "Where the asymmetry is near 1, Vzz's sign and axis say little."]}, "run_times": {"this_property": ["Our DFT code, r²SCAN single point with electric field gradients, 2 runs (16 atoms, spin-polarised): 73 s (512 k-points) and 2.2 min (1,014 k-points) on 16 vCPUs (AMD EPYC).", "Our DFT code, r²SCAN single point (16 atoms, 1,350 k-points, spin-polarised): 4.0 min on 16 vCPUs (Intel Xeon).", "Together these used 2.0 vCPU-hours."]}}